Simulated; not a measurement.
{"title": "Selective deposition: the packing of a layer of Et₂S₂ [diethyl disulfide] on amorphous HfO₂ with 6.7 OH per nm²", "series": [{"series": "Selective deposition: a layer of Et₂S₂ [diethyl disulfide] on each surface", "what_changes": "the surface"}, {"series": "Selective deposition: a layer of each inhibitor on amorphous HfO₂ with 6.7 OH per nm²", "what_changes": "the inhibitor"}], "layer": "a layer of whole Et₂S₂ molecules", "equation": "Et₂S₂ → Et₂S₂*", "notation": "A star marks what is bound to the surface.", "method": {"slab": "The slab was cut from a glass that the learned potential PET-MAD-S 1.6 quenched from the melt, and that r²SCAN+rVV10 relaxed to zero stress. Its lower part is held, and carries three split water molecules. That potential placed the water, and annealed the slab, and r²SCAN+rVV10 then chose among several forms. For this record DFT relaxed all but the 49 held atoms of the slab's 105 (Hf₂₈H₁₄O₆₃), in a periodic cell of 11.05 by 10.82 Å at 92° (1.19 nm²) that is 32.5 Å high.", "dft": "Plane-wave PAW DFT, with a cutoff of 540 eV (around which the plane waves fade out), the Γ point alone, Gaussian smearing of 0.01 eV and a dipole correction. Each gas is one molecule in a box, at the same cutoff. Structures were converged on r²SCAN+rVV10's own forces, nearly always to 0.04 eV/Å, and to 0.1 unless a doubt says otherwise, by our optimiser, in which a learned potential only chooses the next point. Each energy is then a single point with a search for lower electronic states, magnetic ones included. The values in HSE06-D3(BJ), optB88-vdW, rev-vdW-DF2 and ωB97M-V are such single points on r²SCAN+rVV10's structures, and not those methods' own minima or saddles.", "form": "Its form is the adsorbed molecule's, with no further reaction.", "search": "Molecules were added one at a time, from 213 starts in all, which the potential PET-MAD (PET-MAD-S 1.6, learned from r²SCAN without spin), with D3(BJ) added, relaxed and ranked. The molecules could change their sites, and evenly spaced starts were tried too. The best were also annealed from 450 K with a second learned potential. At each listed coverage DFT took a few steps from the best few of each search, and relaxed the lowest. A lower packing may exist."}, "known_errors": ["This method's transition states missed our check against measurements: r²SCAN+rVV10 put 18 of 19, mostly of small molecules on silicon and metals, lower against the gas than experiments do, and was off by 0.38 eV on average (76% of their mean size, or 3.7 decades in a rate at 250 °C), and rev-vdW-DF2 by 0.30 eV (59%). A second check judged r²SCAN+rVV10's mean errors by pass marks that we fixed beforehand. Its measurements are mostly of small molecules, and its desorptions mostly of weakly bound ones, near 200 K. The 55 free-energy barriers to desorption from metals were 22% off, mostly too high, which passes, but is no better than guessing one value for all (rev-vdW-DF2 was 30% off, mostly too low, and misses). Without Au and Ag r²SCAN+rVV10's error is 32%, which would miss. The 31 on bare oxides and graphite were 18% off, which passes (rev-vdW-DF2 was 29% off, and misses). The 20 prefactors of desorption were 1.5 decades off, mostly too high, which only just passes, but is no better than guessing one value for all. The 16 free-energy barriers to a first reaction on metals were 26% off, mostly too low, which misses (rev-vdW-DF2 was 26% off, mostly too low, and misses). The 14 free-energy barriers to a layer's decomposition on metals were 51% off, mostly too high, which misses, and is no better than guessing one value for all (rev-vdW-DF2 was 50% off, and misses). The worst was four times too high, in a perfect layer that left its fragments no free site, and 3 more layers gave no value. The 10 chances that a precursor reacts at a collision were 4.2 decades off, too high in 8, which misses, and is no better than guessing one value for all (rev-vdW-DF2 was 4.0 decades off, too high in 8, and misses). About half of those references are our estimates from the dose that saturates a face, whereas the calculation is for its best site. The 12 chances that H₂ or CH₄ reacts at a collision with a metal were 1.6 decades off, too high in 12, which passes (rev-vdW-DF2 was 1.0 decades off, too high in 10, and passes). The 43 full layers' densities were 27% off, which misses. On metals the outcome was right for 42 of 43 molecules that react on heating, and 18 of 27 that leave whole, which misses. Another 5 of its slowest cases hadn't ended. No rate was checked for a precursor of Mo, Ru or Hf, on a native oxide, or for any precursor on a layer.", "Of 30 random early layers that were searched again, twice as hard and from another seed, 28 (nine on conductors) were compared in r²SCAN+rVV10, as the other two had since been given another form. The full layer's count changed in 10 (36%), by one molecule in seven and by two in three, so its density is rough. At the same coverage the mean energy of adding moved by 0.05 eV on average (4% of its mean size), either way. The first molecule's moved by over 0.1 eV in five, and by 0.69 eV (32%) at most.", "This is one patch of 1.2 nm² of one glass, whose sites differ from each other and from other patches'.", "Every molecule takes one form, that of the first on the clean face, and counts only if it lies about as close to the face as that. Later reactions, such as further bonds to the face or cross-links, are left out, as are the barriers to adding each molecule. The cell holds a whole number of molecules, so the density comes in steps of 0.84 per nm². A real layer has disorder and gaps that so small a cell can't show.", "Energies are electronic ones, extrapolated to no smearing, with no zero-point, thermal or entropy terms and no spin–orbit coupling. They hold for this slab and coverage, and the slab's size wasn't varied for this case.", "These are calculated steps on ideal slabs, and no forecast of whether or where a film grows, even where the methods agree. A rule that we built on such steps called 22 of 50 published cases of selective deposition rightly (44%), where always saying “no selectivity” gets 25."], "doubts": ["Some of these results are doubtful; see the notes after them."], "coverages": {"about": "An energy of adding is the equation's, for each molecule that was added since the row before, and is negative where that is favourable. Heights are those of each molecule's top atom above the clean face's four highest heavy atoms. The hidden share and the widest opening (a circle's diameter) are of the molecules' van der Waals spheres, seen from straight above. The spacing is the mean distance to the nearest molecule's foot. Charges are Bader's, for each molecule's largest fragment. All but the energies are r²SCAN+rVV10's.", "in_order": [{"molecules": 0, "per_nm2": 0.0, "protons_on_the_face": {"O–H": 8}, "dipole_e_Å": 0.45, "levels_from_the_vacuum_eV": {"highest_filled": -5.68, "lowest_empty": -1.4}}, {"molecules": 1, "per_nm2": 0.8, "is": "the full layer", "energy_of_adding_eV": {"r²SCAN+rVV10": -1.25, "rev-vdW-DF2": -1.08, "optB88-vdW": -1.36, "HSE06-D3(BJ)": -1.46, "ωB97M-V": -1.33}, "bonds_to_the_face": {"S–Hf": {"for_each_molecule": 1.0, "mean_Å": 2.99}}, "heights_Å": [2.8], "spacing_Å": 10.8, "hidden_share": 0.33, "widest_opening_Å": 7.5, "charge_e": 0.05, "protons_on_the_face": {"O–H": 8}, "dipole_e_Å": 0.7, "levels_from_the_vacuum_eV": {"highest_filled": -5.34, "lowest_empty": -1.49}}, {"molecules": 2, "per_nm2": 1.7, "is": "one more than the full layer", "bonds_to_the_face": {"S–Hf": {"for_each_molecule": 1.0, "mean_Å": 3.13}}, "heights_Å": [2.2, 4.6], "spacing_Å": 4.3, "hidden_share": 0.67, "widest_opening_Å": 3.0, "charge_e": 0.03, "protons_on_the_face": {"O–H": 8}, "dipole_e_Å": 0.93, "levels_from_the_vacuum_eV": {"highest_filled": -4.98, "lowest_empty": -1.26}}]}, "full_layer": {"criterion": "By our own criterion the layer is full once further molecules would each gain over 0.5 eV less than the first, on average. That is the least limit that we use.", "molecules": 1, "per_nm2": 0.8, "count_by_each_method_among_the_listed_coverages": {"r²SCAN+rVV10": 1, "rev-vdW-DF2": 1, "optB88-vdW": 1, "HSE06-D3(BJ)": 1, "ωB97M-V": 1}}, "values": [{"quantity": "the energy of adding the first molecule", "eV": {"r²SCAN+rVV10": -1.25, "rev-vdW-DF2": -1.08, "optB88-vdW": -1.36, "HSE06-D3(BJ)": -1.46, "ωB97M-V": -1.33}, "agreement": "The slab's 5 methods with dispersion agree on the sign, and span 0.38 eV, or 30% of r²SCAN+rVV10's value."}], "desorption": {"about": "Rates are by transition-state theory, from each named method's energies on r²SCAN+rVV10's structures, with a value for each temperature. The spread is the range of the methods' logarithms. rev-vdW-DF2 and optB88-vdW are close kin, so their agreement shows little. Gases are ideal, with their translation, rigid rotation, symmetry number and spin. Calculated vibrations are r²SCAN+rVV10's harmonic ones, of the whole molecule and of the surface's light atoms that it engages. A small imaginary one counts as real, and any under 50 cm⁻¹ is raised to that. Every site is taken to cover 0.2 nm², to match the calculated one, to ignore its neighbours and to trap each molecule that strikes it while it's empty. Desorption follows from that by detailed balance. “At once” marks a constant over kT/h, about 10¹³ s⁻¹, where this theory fails and no spread is given. Tunnelling, other conformers and a weakly bound molecule's free gliding are left out, so the spread isn't the whole error. These are single steps on an ideal face, and not rates of growth. The rates below, of a molecule alone and from the full layer, both take the vibrations of a lone molecule on the clean face.", "celsius": [150, 250, 350, 450], "log10_per_second_alone": {"r²SCAN+rVV10": [3.6, 6.3, 8.0, 9.3], "rev-vdW-DF2": [5.6, 7.9, 9.4, 10.4], "optB88-vdW": [2.4, 5.3, 7.2, 8.5], "HSE06-D3(BJ)": [1.1, 4.2, 6.3, 7.8], "ωB97M-V": [2.7, 5.5, 7.4, 8.7], "spread": [4.5, 3.7, 3.1, 2.6]}}, "structure": {"about": "The full layer as r²SCAN+rVV10 relaxed it, in Å, without the hydrogens on carbon. The vacuum lies along +z.", "cell_in_the_plane": [[11.05, 0.0], [-0.3, 10.82]], "molecules": ["C -2.25 4.93 18.43; C -2.17 3.84 19.47; S -2.97 2.27 18.95; S -1.78 1.64 17.41; C -0.67 0.43 18.22; C -1.36 -0.84 18.66"], "atoms_of_the_face_that_they_are_bonded_to": "Hf 7.93 0.15 15.19"}, "notes_on_the_results": {"doubts": ["By r²SCAN+rVV10 this form wouldn't be taken up in 100 s at 100 Pa and then stay for a second, between 100 and 300 °C, so the layer may not form.", "The layer that we call full hides 33% of the face, not counting the face's own groups, and has an opening 7.5 Å wide. One more molecule can be added, and only our criterion on its energy stops the layer there."]}, "run_times": ["search for a layer's packing with the learned potential PET-MAD and D3(BJ), 4 runs (121 to 169 atoms): 503 to 790 s each on 32 vCPUs (AMD EPYC).", "r²SCAN+rVV10 relaxation, with the learned potential PET-MAD choosing the steps, 2 runs (105 atoms): 23 to 107 s each on 16 vCPUs (AMD EPYC, Intel Xeon).", "r²SCAN+rVV10 single point, with a search for lower electronic states, 5 runs (105 to 153 atoms): 104 to 289 s each on 16 vCPUs (AMD EPYC, Intel Xeon).", "anneals by molecular dynamics, and relaxations with a learned potential, and not DFT, 3 runs (121 to 153 atoms): 42 to 99 s each on one shared H100.", "r²SCAN+rVV10 start of a relaxation, with the learned potential PET-MAD choosing the steps, 13 runs (121 to 153 atoms): 53 to 216 s each on 16 vCPUs (AMD EPYC, Intel Xeon).", "r²SCAN+rVV10 relaxation of a molecule in the DFT code, with the learned potential PET-MAD choosing the steps (16 atoms): 39 s on 8 vCPUs (Intel Xeon).", "r²SCAN+rVV10 single point of a molecule in the DFT code, with a search for lower electronic states (16 atoms): 28 s on 8 vCPUs (AMD EPYC).", "rev-vdW-DF2 single point, with a search for lower electronic states, 4 runs (105 to 137 atoms): 49 to 150 s each on 16 vCPUs (AMD EPYC, Intel Xeon).", "optB88-vdW single point, with a search for lower electronic states, 4 runs (105 to 137 atoms): 53 to 152 s each on 16 vCPUs (AMD EPYC, Intel Xeon).", "HSE06-D3(BJ) single point, with a search for lower electronic states (105 atoms): 21 s on one H200.", "ωB97M-V single point, with a search for lower electronic states (105 atoms): 47 s on one H200.", "HSE06-D3(BJ) single point, with a search for lower electronic states, 3 runs (105 to 137 atoms): 517 to 570 s each on 16 vCPUs (AMD EPYC).", "ωB97M-V single point, with a search for lower electronic states, 3 runs (105 to 137 atoms): 1,822 to 4,880 s each on 16 vCPUs (Intel Xeon).", "rev-vdW-DF2 single point of a molecule in the DFT code, with a search for lower electronic states (16 atoms): 20 s on 8 vCPUs (AMD EPYC).", "optB88-vdW single point of a molecule in the DFT code, with a search for lower electronic states (16 atoms): 26 s on 8 vCPUs (AMD EPYC).", "HSE06-D3(BJ) single point of a molecule in the DFT code, with a search for lower electronic states (16 atoms): 38 s on 8 vCPUs (AMD EPYC).", "ωB97M-V single point of a molecule in the DFT code, with a search for lower electronic states (16 atoms): 89 s on 8 vCPUs (AMD EPYC)."]}